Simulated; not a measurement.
{"material": "amorphous SiO₂/largely crystalline HfO₂ with an oxide layer of 50% Ce and 50% Ti", "family": "dipole layers between amorphous silica and largely crystalline hafnia", "design": {"dopant": "Ti", "codopant": "Ce", "share": 50}, "added_cations_1e14_per_cm2": {"Ce": 3.63, "Ti": 3.63}, "method": "Learned potentials made this structure. NEP89 quenched the two films, and PET-MAD relaxed them, and then, with every mass set to 25 u, melted the middle of the stack at 5000 K, held it at 3200 K for 4.5 ps, cooled it to 1400 K in 9 ps and then to 100 K, and relaxed it. r²SCAN at 500 eV (PAW, Γ point, dipole correction) then relaxed it for up to 12 steps, towards 0.12 eV/Å. Atoms tagged 0 stayed where the potentials put them, and those tagged 2 moved as one body. The undoped stacks' and crystalline oxides' values were calculated beforehand in the DFT code, with the same PAW files. A threshold shift is the vacuum step of a blank, which is the same stack with a layer of HfO₂, less this stack's.", "check_against_measurements": "This method missed its check: for six elements, differences between mean shifts were 0.32 V off, where 0.25 was allowed and predicting no change gives 0.44. That supports a large change's direction, and not its size. The other quantities are unchecked. No measured shift was compared for Ce. Measured with Ti alone, in other stacks: about +0.25 V for 1 nm of its oxide (Maeng et al., Applied Physics Letters 96, 082905, 2010).", "limits": "There is no silicon channel, gate metal or fixed charge, and the layer was put at the interface by hand. The potentials have no explicit long-range electrostatics. PET-MAD's energies favour large dipoles more than r²SCAN's do, so it probably exaggerates differences between layers. The slab's free faces can set its gap. The melt's height is fixed by an assumed volume for each oxide, which the added thickness mostly repeats.", "note": "This is one small glass. Its step scatters from glass to glass by 0.6 to 1.2 V, depending on the layer, so only the mean of many is a prediction. A state's shares are as the DFT code divides it among the atoms, and another division would give other shares.", "zero_of_the_shifts": "The blank only adds HfO₂ to HfO₂, which should shift nothing, yet its vacuum step lies 0.26 ± 0.05 V from that of the stack with no layer, for an unknown cause. So the zero of these shifts is unsure by about that much, and those from the blank were mostly more negative than the measured ones.", "threshold_shift_of_all_cells_V": {"mean": -0.348, "standard_error": 0.055, "cells": 124, "mean_from_the_stack_with_no_layer": -0.085}, "r2SCAN": {"vacuum_step_hafnia_less_silica_eV": -1.835, "slab_gap_eV": 0.972, "highest_filled_state_shares": {"O": 0.95, "Si": 0.0, "Hf": 0.04, "Ti": 0.0, "Ce": 0.01}, "lowest_empty_state_shares": {"O": 0.05, "Si": 0.0, "Hf": 0.0, "Ti": 0.0, "Ce": 0.95}, "threshold_shift_V": 0.818, "largest_force_left_eV_per_angstrom": 0.069, "dopants": {"Ce": {"effective_coordination_number": 4.6, "oxygen_bond_angstrom": 2.198, "share_of_its_oxygens_on_Si": 0.53, "share_of_its_oxygens_on_Hf": 0.42}, "Ti": {"effective_coordination_number": 4.79, "oxygen_bond_angstrom": 1.905, "share_of_its_oxygens_on_Si": 0.32, "share_of_its_oxygens_on_Hf": 0.63}}, "Si_O_Si_bridges": 42, "oxygens_on_one_Si": 12, "O_O_bonds": 0}, "structure_from_the_learned_potentials": {"cell_angstrom": [10.5, 10.5, 29.0], "elements": "O Si O O O Si Si Si Si O O Si O O O O Si O O O O O O Si O Si O O O O O Si O O O O Si O O Si O O Si O Si Si O O O Si Si Si Si O Si Si O Si O O O Si Si O O O O O O O O O O Hf O O O Hf Hf Hf O O O Hf O O O O Hf Hf Hf Hf O Hf Hf O O O O O Hf Hf O O O Hf Hf Hf O O O O O O O Hf O O O O O O O Hf O O Hf Hf Hf O O Hf O O O O Hf O O O O O O Hf Ti O Ce O O O O Ti O Ce Ce O O O Ce Ti O O O Ti O O O O", "tags": "100111011111110000011000110101110111101010111000010100011101000001110001222211122121211111112122112221212221222211121112211212122111221122112212111111111111111111111111", "positions_angstrom": [[5.005, 9.193, 12.358], [4.524, 10.298, 5.792], [1.972, 4.996, 6.338], [3.122, 10.43, 9.702], [1.908, 4.559, 10.585], [1.711, 1.031, 15.074], [3.104, 3.962, 6.909], [0.392, 6.375, 13.964], [6.106, 9.313, 11.182], [0.764, 8.217, 10.515], [7.909, 5.876, 12.35], [0.416, 8.611, 12.068], [3.074, 2.919, 18.684], [4.031, 1.067, 11.992], [4.598, 0.019, 7.43], [3.506, 0.895, 5.129], [0.924, 6.164, 6.804], [7.426, 4.479, 6.186], [9.435, 8.549, 8.502], [7.551, 3.586, 10.719], [7.076, 0.116, 11.568], [1.912, 10.171, 6.734], [0.801, 6.593, 8.373], [9.848, 1.529, 6.137], [10.19, 7.584, 13.124], [7.86, 6.715, 10.974], [3.828, 8.836, 5.568], [9.279, 1.654, 11.982], [4.62, 3.964, 6.242], [0.478, 3.423, 12.483], [4.502, 4.685, 10.804], [10.36, 7.491, 9.37], [3.237, 8.404, 8.087], [3.221, 0.958, 14.573], [7.259, 8.179, 11.204], [1.492, 5.866, 12.827], [0.39, 1.8, 12.36], [7.57, 10.186, 7.386], [5.801, 3.827, 12.982], [2.565, 8.672, 6.612], [9.731, 9.739, 11.988], [9.697, 3.078, 6.543], [3.007, 1.146, 10.757], [1.868, 8.935, 12.728], [4.521, 4.596, 12.442], [2.15, 1.126, 6.012], [9.974, 0.565, 7.45], [9.91, 5.659, 6.42], [6.497, 2.114, 6.773], [3.31, 4.075, 9.892], [7.138, 0.727, 6.202], [8.673, 0.267, 11.307], [8.919, 4.444, 6.891], [8.658, 4.427, 8.51], [4.135, 9.626, 8.715], [7.3, 4.505, 9.418], [5.424, 9.298, 9.681], [1.729, 4.413, 12.182], [6.092, 4.233, 8.388], [1.436, 1.247, 11.267], [2.488, 2.455, 6.908], [8.942, 10.105, 8.268], [6.124, 3.7, 6.844], [1.508, 7.546, 6.13], [8.492, 1.073, 5.357], [6.924, 6.01, 9.879], [8.825, 0.293, 9.713], [9.34, 6.661, 10.305], [3.309, 4.565, 8.374], [6.03, 0.002, 5.256], [0.724, 1.404, 5.28], [3.345, 2.468, 9.894], [3.398, 2.704, 22.053], [5.148, 3.82, 22.334], [10.401, 5.23, 21.852], [5.141, 5.191, 23.803], [1.194, 10.146, 15.751], [6.715, 10.105, 19.128], [6.738, 6.726, 19.981], [6.9, 1.237, 23.444], [6.898, 10.48, 21.862], [7.84, 8.882, 15.082], [1.646, 10.441, 23.816], [6.768, 2.036, 16.006], [6.895, 7.954, 22.045], [5.485, 8.825, 20.226], [1.359, 1.448, 19.94], [6.005, 1.134, 14.33], [9.414, 7.933, 18.778], [3.361, 0.898, 19.721], [6.159, 8.677, 16.127], [10.223, 4.922, 19.704], [3.386, 5.231, 21.852], [6.938, 2.965, 19.436], [8.651, 3.819, 22.337], [8.644, 5.194, 23.804], [10.457, 0.73, 17.828], [6.662, 5.107, 18.795], [8.653, 10.441, 23.814], [5.148, 10.442, 23.817], [5.145, 9.072, 22.344], [3.504, 4.737, 19.634], [3.395, 10.48, 21.86], [7.542, 3.909, 15.119], [10.4, 2.704, 22.055], [3.391, 6.482, 23.438], [1.648, 3.821, 22.341], [9.986, 0.554, 19.79], [10.399, 10.482, 21.856], [10.394, 7.956, 22.048], [5.152, 2.384, 23.863], [1.64, 7.634, 23.867], [0.392, 9.249, 19.341], [4.717, 6.462, 19.914], [5.129, 3.7, 20.277], [3.399, 1.235, 23.444], [3.106, 3.825, 12.818], [1.43, 6.983, 15.097], [9.916, 5.177, 14.355], [1.65, 2.384, 23.871], [5.146, 7.632, 23.866], [7.348, 7.992, 18.403], [0.038, 3.385, 18.373], [6.893, 6.484, 23.433], [8.06, 1.213, 19.6], [6.89, 5.23, 21.848], [3.912, 8.029, 18.812], [8.646, 9.072, 22.34], [10.4, 1.233, 23.444], [3.122, 6.025, 18.09], [8.613, 3.771, 20.276], [6.699, 5.014, 16.755], [6.902, 2.705, 22.05], [8.641, 7.634, 23.864], [10.088, 8.594, 17.0], [1.616, 4.417, 20.29], [1.644, 9.072, 22.341], [3.393, 7.955, 22.054], [2.823, 9.426, 19.657], [8.755, 1.692, 15.362], [1.644, 5.192, 23.814], [8.649, 2.385, 23.87], [8.792, 6.46, 20.06], [10.394, 6.486, 23.437], [4.633, 0.323, 13.592], [5.469, 3.428, 16.601], [9.292, 10.171, 15.711], [4.411, 6.106, 13.055], [7.73, 2.972, 17.613], [1.347, 2.266, 16.082], [5.853, 6.731, 16.198], [1.39, 9.69, 17.704], [0.426, 6.486, 18.568], [7.902, 3.863, 12.836], [3.38, 7.77, 13.714], [8.742, 5.424, 17.056], [5.102, 9.202, 17.784], [2.624, 0.607, 17.809], [9.698, 3.842, 16.186], [1.474, 2.267, 17.989], [8.57, 9.338, 20.153], [0.655, 1.152, 13.807], [4.667, 9.159, 14.851], [1.585, 6.418, 17.043], [1.201, 4.823, 16.542], [7.112, 0.115, 17.049], [5.404, 1.167, 19.418], [2.448, 8.259, 17.291]]}, "structure_after_r2SCAN": {"cell_angstrom": [10.5, 10.5, 29.0], "elements": "O Si O O O Si Si Si Si O O Si O O O O Si O O O O O O Si O Si O O O O O Si O O O O Si O O Si O O Si O Si Si O O O Si Si Si Si O Si Si O Si O O O Si Si O O O O O O O O O O Hf O O O Hf Hf Hf O O O Hf O O O O Hf Hf Hf Hf O Hf Hf O O O O O Hf Hf O O O Hf Hf Hf O O O O O O O Hf O O O O O O O Hf O O Hf Hf Hf O O Hf O O O O Hf O O O O O O Hf Ti O Ce O O O O Ti O Ce Ce O O O Ce Ti O O O Ti O O O O", "tags": "100111011111110000011000110101110111101010111000010100011101000001110001222211122121211111112122112221212221222211121112211212122111221122112212111111111111111111111111", "positions_angstrom": [[4.974, 9.182, 12.346], [4.524, 10.298, 5.792], [1.972, 4.996, 6.338], [3.096, 10.429, 9.68], [1.871, 4.545, 10.548], [1.616, 1.026, 15.007], [3.104, 3.962, 6.909], [0.299, 6.398, 13.878], [6.088, 9.329, 11.18], [0.746, 8.252, 10.494], [7.817, 5.915, 12.325], [0.372, 8.66, 12.029], [2.914, 2.885, 18.624], [3.956, 1.065, 11.973], [4.598, 0.019, 7.43], [3.506, 0.895, 5.129], [0.924, 6.164, 6.804], [7.426, 4.479, 6.186], [9.435, 8.549, 8.502], [7.5, 3.627, 10.708], [7.034, 0.148, 11.568], [1.912, 10.171, 6.734], [0.801, 6.593, 8.373], [9.848, 1.529, 6.137], [10.121, 7.635, 13.065], [7.842, 6.747, 10.949], [3.828, 8.836, 5.568], [9.232, 1.702, 11.922], [4.62, 3.964, 6.242], [0.435, 3.448, 12.458], [4.463, 4.708, 10.799], [10.354, 7.493, 9.361], [3.237, 8.404, 8.087], [3.133, 0.936, 14.544], [7.266, 8.224, 11.175], [1.414, 5.904, 12.751], [0.34, 1.832, 12.293], [7.57, 10.186, 7.386], [5.721, 3.821, 12.985], [2.565, 8.672, 6.612], [9.697, 9.796, 11.969], [9.697, 3.078, 6.543], [2.961, 1.154, 10.714], [1.816, 8.984, 12.71], [4.468, 4.616, 12.431], [2.15, 1.126, 6.012], [9.974, 0.565, 7.45], [9.91, 5.659, 6.42], [6.497, 2.114, 6.773], [3.289, 4.075, 9.88], [7.138, 0.727, 6.202], [8.624, 0.306, 11.281], [8.919, 4.444, 6.891], [8.658, 4.427, 8.51], [4.135, 9.626, 8.715], [7.295, 4.538, 9.399], [5.412, 9.307, 9.684], [1.677, 4.437, 12.141], [6.092, 4.233, 8.388], [1.384, 1.28, 11.2], [2.488, 2.455, 6.908], [8.942, 10.105, 8.268], [6.124, 3.7, 6.844], [1.508, 7.546, 6.13], [8.492, 1.073, 5.357], [6.932, 6.057, 9.824], [8.788, 0.307, 9.697], [9.342, 6.668, 10.318], [3.309, 4.565, 8.374], [6.03, 0.002, 5.256], [0.724, 1.404, 5.28], [3.348, 2.472, 9.875], [3.214, 2.682, 21.94], [4.964, 3.798, 22.221], [10.217, 5.208, 21.739], [4.957, 5.169, 23.69], [1.08, 10.142, 15.671], [6.554, 10.107, 19.049], [6.566, 6.715, 19.888], [6.717, 1.215, 23.331], [6.714, 10.458, 21.749], [7.696, 8.907, 14.984], [1.463, 10.419, 23.703], [6.657, 2.015, 15.959], [6.711, 7.932, 21.932], [5.314, 8.803, 20.119], [1.188, 1.429, 19.865], [5.927, 1.116, 14.276], [9.24, 7.913, 18.642], [3.194, 0.896, 19.639], [6.07, 8.652, 16.106], [10.046, 4.92, 19.593], [3.202, 5.209, 21.74], [6.772, 2.956, 19.336], [8.468, 3.797, 22.224], [8.461, 5.172, 23.691], [10.326, 0.736, 17.74], [6.492, 5.093, 18.705], [8.469, 10.419, 23.701], [4.964, 10.42, 23.704], [4.962, 9.05, 22.231], [3.337, 4.723, 19.54], [3.211, 10.458, 21.747], [7.426, 3.918, 15.067], [10.216, 2.682, 21.942], [3.208, 6.46, 23.325], [1.464, 3.799, 22.228], [9.823, 0.536, 19.69], [10.216, 10.46, 21.743], [10.21, 7.934, 21.935], [4.968, 2.362, 23.75], [1.456, 7.612, 23.754], [0.21, 9.227, 19.241], [4.554, 6.445, 19.826], [4.955, 3.684, 20.174], [3.215, 1.213, 23.331], [3.042, 3.874, 12.811], [1.331, 7.006, 15.01], [9.804, 5.212, 14.259], [1.467, 2.362, 23.758], [4.962, 7.61, 23.753], [7.17, 7.986, 18.263], [-0.095, 3.405, 18.254], [6.709, 6.462, 23.32], [7.898, 1.203, 19.511], [6.707, 5.208, 21.735], [3.754, 8.026, 18.72], [8.462, 9.05, 22.227], [10.216, 1.211, 23.331], [2.965, 6.018, 18.006], [8.452, 3.756, 20.168], [6.573, 5.007, 16.675], [6.718, 2.683, 21.937], [8.458, 7.612, 23.752], [9.94, 8.613, 16.894], [1.44, 4.413, 20.18], [1.46, 9.05, 22.228], [3.21, 7.933, 21.941], [2.644, 9.409, 19.548], [8.639, 1.713, 15.28], [1.461, 5.17, 23.701], [8.465, 2.363, 23.758], [8.618, 6.456, 19.94], [10.21, 6.464, 23.324], [4.553, 0.306, 13.551], [5.354, 3.402, 16.567], [9.21, 10.165, 15.525], [4.366, 6.136, 13.027], [7.627, 2.967, 17.543], [1.229, 2.263, 16.002], [5.701, 6.718, 16.115], [1.24, 9.674, 17.628], [0.27, 6.483, 18.468], [7.831, 3.901, 12.813], [3.299, 7.776, 13.694], [8.606, 5.435, 17.008], [4.924, 9.21, 17.69], [2.466, 0.598, 17.733], [9.579, 3.834, 16.103], [1.317, 2.248, 17.906], [8.387, 9.311, 20.038], [0.573, 1.159, 13.736], [4.559, 9.129, 14.815], [1.446, 6.416, 16.961], [1.078, 4.838, 16.406], [6.976, 0.103, 16.979], [5.239, 1.152, 19.344], [2.3, 8.254, 17.192]]}, "run_times": ["melt and quench of 2 cells with the learned potential PET-MAD, 64 runs (168 atoms): 2,435 to 5,540 s each on 4 vCPUs (AMD EPYC, Intel Xeon).", "r²SCAN relaxation, 128 runs (168 atoms): 388 to 6,854 s each on 16 vCPUs (AMD EPYC, Intel Xeon).", "HSE06 single point, 3 runs (168 atoms): 588 to 840 s each on 16 vCPUs (AMD EPYC)."]}